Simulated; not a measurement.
{"formula": "La3ONS2", "space_group": "C2/m", "property": "point defect", "of": {"defect": "S on N's site"}, "method": {"name": "r²SCAN supercell at one k-point, searched from several starting structures in PBEsol, relaxed in VASP, given its energies by single points in our DFT code, corrected for its size, and set against HSE06's band edges", "program": "VASP 6.6.1 for the supercells' structures, with our DFT code for their energies, our DFT code for the band edges and the permittivity, and pydefect 0.10.1 for the correction", "known_error": "This sort of defect wasn't checked systematically, but donors' levels deeper than 0.1 eV were 0.4 eV from measured ones on average, and anion vacancies' 0.6 eV; formation energies were 0.5 eV off for Schottky and Frenkel pairs, nearly all in halides, and a like calculation of neutral oxygen vacancies was 0.8 eV off. All those tests but the oxygen vacancies' had VASP's energies for the supercells, and not our DFT code's. The cells weren't relaxed again in our DFT code, which would usually change the energies only slightly."}, "notes": ["Charges from +1 to −1 were calculated, in a supercell of 56 atoms whose images lie 10.0 Å apart. There, at one mean-value k-point, away from Γ, VASP relaxed ten defect structures with PBEsol, and then, with r²SCAN, the best at each charge that the defect held. A relaxation stops, often at its first step in the second functional, once it is predicted to gain under 4 meV more in the first or 8 meV in the second, and that gain is counted. One that runs out of steps may have up to 50 meV left. The size correction (after Kumagai and Oba) uses a static permittivity of 15.0 to 19.7 by axis.", "The remaining notes are on the crystal's structure and ground state.", "The gap in r²SCAN is typically 20 to 30% too narrow, by our tests."], "caution": "Some of these results are doubtful; see the notes after them.", "structure": {"cell": {"a": 15.88, "b": 4.091, "c": 10.07, "beta": 97.78}, "sites": [["La", "4i", 0.0447, 0, 0.2696], ["La", "4i", 0.2014, 0, 0.6706], ["La", "4i", 0.3854, 0, 0.0481], ["O", "4i", 0.4663, 0, 0.8565], ["N", "4i", 0.1013, 0, 0.8105], ["S", "4i", 0.2108, 0, 0.1552], ["S", "4i", 0.369, 0, 0.5235]], "relaxed_in": "r²SCAN", "starting_structure": "a calculated one, made by putting other elements into a structure from the Materials Project or the Crystallography Open Database and relaxing it with the learned potential PET-OMat"}, "values": {"host_band_gap_eV": 2.93, "stable_charges": [1, 0], "further_charges_may_be_stable": true, "transition_levels": [{"charges": "+1/0", "above_valence_band_eV": 2.88, "below_conduction_band_eV": 0.04, "kind": "shallow donor"}], "formation_energy_with_fermi_level_at_valence_band_top_eV": {"+1": -1.3, "0": 1.58}, "formation_energy_with_fermi_level_in_mid_gap_eV": 0.16, "growth_for_these_energies": {"favours_the_defect": "most", "chemical_potentials_from_elements_at_0_K_eV": {"S": -3.17, "N": -1.79}, "in_equilibrium_with": ["solid La₄N₂S₃ from the Materials Project", "solid LaS from the Materials Project", "solid La₃NS₃ from the Materials Project"]}, "opposite_growth": {"chemical_potentials_from_elements_at_0_K_eV": {"S": -3.23, "N": -1.03}, "in_equilibrium_with": ["N₂ gas at 1000 K and 1 bar", "solid La₄N₂S₃ from the Materials Project", "solid LaN from our own calculations"], "adds_to_formation_energy_eV": 0.82}}, "ground_state": {"method": "r²SCAN", "program": "our DFT code", "energy_above_hull_meV_per_atom": 4, "magnetic_order": "none"}, "notes_on_the_results": {"notes": ["Aligned by the mean electrostatic potential, HSE06's valence-band top lies 0.47 eV below r²SCAN's, and its conduction-band bottom 0.16 eV above r²SCAN's, whose gap is 2.29 eV with the supercell's settings. Unless it is said below, a deep level stays put while those edges move, so its depth changes by that edge's shift.", "The formation energies and levels are from single points in our DFT code with r²SCAN, at the same k-point, on the structures that VASP relaxed: the perfect cell's and the defect's at a charge of +1. The elements' energies are our DFT code's too, as the chemical potentials are. The structures, the spins, the orbitals that decide which states count and the band masses are VASP's. So are r²SCAN's own gap and band edges above.", "The level (+1/0) is shallow: no deeper state of its electron was found by a search that began in PBEsol, and a hydrogen-like model with a calculated band mass of 1 free-electron masses binds it by roughly 0.045 eV.", "At a charge of +1, it has 4 La at 2.65 to 2.78 Å and 2 O at 3.15 Å, where N had 4 La at 2.26 to 2.49 Å and 2 O at 3.04 Å.", "These energies put the crystal 4 meV per atom above its competing phases of other formulas, which is within the functional's error, so it is taken as level with them, which narrows the chemical potentials' range or fixes them.", "Much of the conduction-band bottom lies on La, whose 4f levels r²SCAN misplaces, so the defect's levels are less sure than usual. At a charge of −1 the extra electrons spread widely from each of the search's usual starting structures that settled in PBEsol, whose conduction band lies too low. So four distorted starting structures were relaxed again at a k-point where that band lies 0.07 eV higher. None gave a settled structure with those electrons localised in the gap. A DX centre isn't ruled out.", "N₂ and O₂ are taken as no richer than at 1000 K and 1 bar, and all else is at 0 K. With the Fermi level less than 1.30 eV above the valence-band top its energy is below zero, so it would form until it had pushed the Fermi level back.", "Only the nearest neighbours are listed, so longer bonds may be left out. HSE06 often makes so wide a gap too narrow, by a few tenths of an eV or, in the widest, by over 2 eV, so levels may lie further from one edge or both than is given, and one just inside the true gap may be missed. The edges' error also passes into the formation energies of charged states, and of those with a shallow or localised carrier."]}, "run_times": {"this_property": ["Our DFT code, r²SCAN single point (14 atoms, 36 k-points): 15 s on 4 vCPUs (Intel Xeon).", "Our DFT code, HSE06 single point with band energies (14 atoms, 36 k-points, bands at 3 k-points): 3.4 min on 16 vCPUs (Intel Xeon).", "Our DFT code, r²SCAN single point with band energies (14 atoms, 60 k-points, bands at 4 k-points): 25 s on 4 vCPUs (Intel Xeon).", "Our DFT code, r²SCAN DFPT Γ-point phonons, permittivity and Born charges with their ground state (14 atoms, 60 k-points, further k-points of its own for the field's response): 52 s on 16 vCPUs (AMD EPYC).", "pydefect, finite-size charge corrections, 9 runs: 1 to 2 s each on 4 vCPUs, summing to 17 s.", "Our DFT code, r²SCAN single point, 2 runs (56 atoms, 1 k-point): 28 s (charged cell) and 62 s on 4 vCPUs (Intel Xeon).", "Its runs, timed or not, include those on the perfect crystal, and any on an element, but not those behind its hull of competing phases."]}}